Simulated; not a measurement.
{"formula": "CaEu2(BO3)2", "space_group": "C2/m", "property": "refractive index and optical absorption", "method": {"name": "r²SCAN by independent particles, moved to HSE06's gap, without excitons, local fields, phonons or spin–orbit coupling", "program": "dft", "known_error": "We have no test on magnets, and in our tests on 54 other crystals with direct gaps over 1.2 eV, it missed the refractive index measured below the gap by 3% on average."}, "notes": ["The onsets share the error of HSE06's gap. In our tests on three rock-salt chalcogenides of divalent europium, HSE06's gap was 1 to 1.5 eV narrower than the measured one, and we have no test on its other compounds.", "The remaining notes are on the crystal's structure and ground state.", "r²SCAN can make the volume of a compound of divalent Eu 5% too small.", "r²SCAN puts europium's filled 4f states too high, so the real gap may be much wider than r²SCAN's.", "r²SCAN can choose the wrong magnetic order, or give one to a crystal that really has none."], "caution": "Some of these results are doubtful; see the notes after them.", "structure": {"cell": {"a": 9.27, "b": 5.271, "c": 6.434, "beta": 119.54}, "sites": [["Ca", "2a", 0, 0, 0], ["Eu", "4i", 0.2048, 0, 0.6818], ["B", "4i", 0.4524, 0, 0.2525], ["O", "4i", 0.2831, 0, 0.1489], ["O", "8j", 0.0409, 0.2747, 0.3017]], "relaxed_in": "r²SCAN", "starting_structure": "a calculated one, made by putting other elements into a structure from the Materials Project or the Crystallography Open Database and relaxing it with the learned potential PET-OMat"}, "values": {"refractive_index_at_long_wavelengths": 1.9, "electronic_permittivity": 3.6, "refractive_index_at_589_nm": 2.04, "refractive_index_at_589_nm_by_polarisation": {"along c": 1.97, "along b": 1.97, "perpendicular to the bc plane": 2.15}, "birefringence_at_long_wavelengths": 0.125, "birefringence_at_589_nm": 0.177, "abbe_number": null, "onset_of_direct_absorption_at_1_per_μm_eV": 2.3, "onset_above_band_gap_eV": 0.15, "onset_of_direct_absorption_at_10_per_μm_eV": 3.34, "direct_absorption_at_589_nm_per_μm": 0, "efficiency_of_an_ideal_solar_cell_0.5_μm_thick_by_direct_absorption_percent": 15.8}, "ground_state": {"method": "r²SCAN", "program": "dft", "energy_above_hull_meV_per_atom": 18, "magnetic_order": "ferromagnetic"}, "notes_on_the_results": {"notes": ["Every transition is moved up by 1.95 eV, which makes the least direct gap 2.15 eV, as in HSE06. That is also its band gap.", "The transition across r²SCAN's least direct gap, at Γ, is forbidden or nearly so: its Kane energy 2|p|²/m is under 0.01 eV. No transition at that point up to 3.0 eV higher has a mean Kane energy of 1 eV.", "The polarisations' onsets lie close together: their spread, from where one reaches 1 per μm to where all do, is 0.07 eV.", "Up to 9 eV, the mean ε₂, smoothed by 0.1 eV, has peaks of 1.6 at 3.6 eV, 1.2 at 4.0 eV and 1.0 at 5.4 eV.", "The mean index rises by 0.0968 from 656 to 486 nm, for an Abbe number of 10.7, which doesn't count, since the crystal absorbs at or near those wavelengths.", "Sunlight (AM1.5G) offers 11.6 mA/cm² above the band gap of 2.15 eV, of which a film 500 nm thick on a mirror, with no reflection at its front, absorbs 9.3. With only the radiative loss of a perfect absorber with that gap, a film's efficiency would be 15.8%. That is as uncertain as the absorption near the edge.", "The shift exceeds the gap that it corrects, so the strength of the absorption near the edge is uncertain. Where that absorption is strong, the index is uncertain too, even at long wavelengths. In a magnet one shift for all transitions is crude, and those within an ion's own shell, which colour many such crystals, are missing. Local fields, which are strong in a molecule or a molecular ion, would lower the index most along its bonds, and can halve the birefringence. r²SCAN misplaces the f levels of Eu, so the transitions from or to them are unreliable.", "The remaining notes are on the crystal's structure and ground state.", "Going by its formulas, the lowest mixture of competing phases holds more trivalent Eu than the crystal does. r²SCAN binds that ion too weakly, and so puts the crystal too low against that mixture."]}, "run_times": {"this_property": ["HSE06 single point with band energies (11 atoms, 60 k-points, bands at 4 k-points, spin-polarised): 22 s on 16 vCPUs (Intel Xeon).", "r²SCAN single point with independent-particle optics (11 atoms, 288 k-points, 111 bands, k·p interpolation between the k-points, spin-polarised): 45 s on 16 vCPUs (Intel Xeon).", "r²SCAN single point with independent-particle optics (11 atoms, 288 k-points, 1 k-point for the optics, 43 empty bands, spin-polarised): 46 s on 16 vCPUs (Intel Xeon).", "Together these used 30 vCPU-minutes."]}}